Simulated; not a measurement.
{"formula": "CsTaB2O6", "space_group": "Pmn2_1", "property": "Raman spectrum", "method": {"name": "harmonic modes at Γ, from force constants, Born charges and Raman tensors by perturbation theory in r²SCAN, with Placzek's formula for a powder's areas at 532 nm and 300 K, off resonance", "program": "The DFT code, with our own scripts for the modes, their symmetries and their areas", "known_error": "In our tests on 40 insulators, half of 110 measured Raman lines were met within 1.4%, and nine in ten within 7%; the line of largest area was the one that is measured strongest in 8 of 10 crystals (whose spectra we took from memory), and no efficiency was set against a measured one."}, "notes": ["Strongest means of largest area. Widths aren't calculated, and a narrow line may stand taller.", "Only a few kinds of bond are examined in naming a mode's motion, so it may also stretch others.", "Polar modes are given at their transverse frequencies, with only the Raman area that is scattered within about 15 cm⁻¹ of those. Their longitudinal and oblique waves scatter at other frequencies, and are left out of the lines, the total and the shares.", "Stability away from Γ wasn't calculated.", "The values leave out spin–orbit coupling.", "The remaining notes are on the crystal's structure and ground state.", "In a wide-gap oxide of Ti, V, Nb, Ta, Mo or W, the gap in r²SCAN is typically 0 to 15% below the measured edge of absorption, by our tests."], "caution": "Some of these results are doubtful; see the notes after them.", "values": {"lines_allowed_by_symmetry": 57, "strongest_line_cm-1": 168, "strongest_line_percent_of_area": 55, "strongest_line_efficiency_1e-9_per_cm_per_sr": 650, "total_efficiency_1e-9_per_cm_per_sr": 1200, "lines": [{"frequency_cm-1": 14, "symmetry": "A2", "area_percent_of_strongest": null, "kinetic_energy_and_motion": "O 50%, Cs 31%"}, {"frequency_cm-1": 27, "symmetry": "A1", "area_percent_of_strongest": null, "kinetic_energy_and_motion": "Ta 61%, O 21%, Cs 18%"}, {"frequency_cm-1": 50, "symmetry": "B2", "area_percent_of_strongest": "<1", "kinetic_energy_and_motion": "Cs 82%"}, {"frequency_cm-1": 52, "symmetry": "A1", "area_percent_of_strongest": 4, "kinetic_energy_and_motion": "Cs 79%, Ta 18%"}, {"frequency_cm-1": 60, "symmetry": "B2", "area_percent_of_strongest": "<1", "kinetic_energy_and_motion": "Cs 80%, Ta 17%"}, {"frequency_cm-1": 63, "symmetry": "A1", "area_percent_of_strongest": "<1", "kinetic_energy_and_motion": "Cs 71%, Ta 18%"}, {"frequency_cm-1": 68, "symmetry": "A2", "area_percent_of_strongest": "<1", "kinetic_energy_and_motion": "Cs 67%, O 17%"}, {"frequency_cm-1": 72, "symmetry": "B1", "area_percent_of_strongest": "<1", "kinetic_energy_and_motion": "Cs 69%, Ta 19%"}, {"frequency_cm-1": 106, "symmetry": "B2", "area_percent_of_strongest": "<1", "kinetic_energy_and_motion": "O 69%, B 16%"}, {"frequency_cm-1": 110, "symmetry": "A1", "area_percent_of_strongest": 5, "kinetic_energy_and_motion": "O 81%, B 16%"}, {"frequency_cm-1": 160, "symmetry": "B2", "area_percent_of_strongest": "<1", "kinetic_energy_and_motion": "O 81%, Ta 18%"}, {"frequency_cm-1": 168, "symmetry": "A1", "area_percent_of_strongest": 100, "kinetic_energy_and_motion": "O 81%, Ta 19%"}, {"frequency_cm-1": 170, "symmetry": "A2", "area_percent_of_strongest": "<1", "kinetic_energy_and_motion": "O 85%; turns B₂O₅ groups"}, {"frequency_cm-1": 174, "symmetry": "B1", "area_percent_of_strongest": "<1", "kinetic_energy_and_motion": "O 84%"}, {"frequency_cm-1": 177, "symmetry": "A2", "area_percent_of_strongest": "<1", "kinetic_energy_and_motion": "Ta 53%, O 43%"}, {"frequency_cm-1": 180, "symmetry": "B2", "area_percent_of_strongest": "<1", "kinetic_energy_and_motion": "Ta 66%, O 33%"}, {"frequency_cm-1": 190, "symmetry": "B1", "area_percent_of_strongest": "<1", "kinetic_energy_and_motion": "O 99%; bends B₂O₅ groups"}, {"frequency_cm-1": 207, "symmetry": "B1", "area_percent_of_strongest": "<1", "kinetic_energy_and_motion": "O 87%; turns B₂O₅ groups"}, {"frequency_cm-1": 218, "symmetry": "A1", "area_percent_of_strongest": "<1", "kinetic_energy_and_motion": "O 92%; shifts B₂O₅ groups"}, {"frequency_cm-1": 224, "symmetry": "A2", "area_percent_of_strongest": "<1", "kinetic_energy_and_motion": "O 99%; bends B₂O₅ groups"}, {"frequency_cm-1": 230, "symmetry": "B2", "area_percent_of_strongest": "<1", "kinetic_energy_and_motion": "O 98%; turns B₂O₅ groups"}, {"frequency_cm-1": 245, "symmetry": "A1", "area_percent_of_strongest": "<1", "kinetic_energy_and_motion": "O 94%"}, {"frequency_cm-1": 258, "symmetry": "B1", "area_percent_of_strongest": "<1", "kinetic_energy_and_motion": "O 71%, Ta 26%"}, {"frequency_cm-1": 267, "symmetry": "B2", "area_percent_of_strongest": "<1", "kinetic_energy_and_motion": "O 84%"}, {"frequency_cm-1": 278, "symmetry": "A1", "area_percent_of_strongest": "<1", "kinetic_energy_and_motion": "O 61%, Ta 33%"}, {"frequency_cm-1": 280, "symmetry": "A2", "area_percent_of_strongest": "<1", "kinetic_energy_and_motion": "O 84%"}, {"frequency_cm-1": 315, "symmetry": "B2", "area_percent_of_strongest": "<1", "kinetic_energy_and_motion": "O 72%, Ta 23%"}, {"frequency_cm-1": 328, "symmetry": "B1", "area_percent_of_strongest": "<1", "kinetic_energy_and_motion": "O 96%"}, {"frequency_cm-1": 341, "symmetry": "A2", "area_percent_of_strongest": "<1", "kinetic_energy_and_motion": "O 90%"}, {"frequency_cm-1": 348, "symmetry": "A1", "area_percent_of_strongest": 2, "kinetic_energy_and_motion": "O 97%; bends B₂O₅ groups"}, {"frequency_cm-1": 374, "symmetry": "B2", "area_percent_of_strongest": "<1", "kinetic_energy_and_motion": "O 95%; bends B₂O₅ groups"}, {"frequency_cm-1": 523, "symmetry": "B1", "area_percent_of_strongest": "<1", "kinetic_energy_and_motion": "O 72%, B 23%; bends B₂O₅ groups"}, {"frequency_cm-1": 538, "symmetry": "A1", "area_percent_of_strongest": "<1", "kinetic_energy_and_motion": "O 90%; bends B₂O₅ groups"}, {"frequency_cm-1": 555, "symmetry": "A2", "area_percent_of_strongest": "<1", "kinetic_energy_and_motion": "O 71%, B 26%; bends B₂O₅ groups"}, {"frequency_cm-1": 556, "symmetry": "B2", "area_percent_of_strongest": "<1", "kinetic_energy_and_motion": "O 96%; stretches Ta–O"}, {"frequency_cm-1": 561, "symmetry": "A1", "area_percent_of_strongest": 55, "kinetic_energy_and_motion": "O 99%; stretches Ta–O"}, {"frequency_cm-1": 602, "symmetry": "B2", "area_percent_of_strongest": "<1", "kinetic_energy_and_motion": "O 89%; bends B₂O₅ groups"}, {"frequency_cm-1": 646, "symmetry": "B1", "area_percent_of_strongest": "<1", "kinetic_energy_and_motion": "O 82%, B 18%; bends B₂O₅ groups"}, {"frequency_cm-1": 654, "symmetry": "A2", "area_percent_of_strongest": "<1", "kinetic_energy_and_motion": "O 81%, B 18%; bends B₂O₅ groups"}, {"frequency_cm-1": 671, "symmetry": "B1", "area_percent_of_strongest": "<1", "kinetic_energy_and_motion": "B 86%; bends B₂O₅ groups"}, {"frequency_cm-1": 671, "symmetry": "A2", "area_percent_of_strongest": "<1", "kinetic_energy_and_motion": "B 86%; bends B₂O₅ groups"}, {"frequency_cm-1": 696, "symmetry": "A1", "area_percent_of_strongest": "<1", "kinetic_energy_and_motion": "B 75%, O 25%; bends B₂O₅ groups"}, {"frequency_cm-1": 697, "symmetry": "B2", "area_percent_of_strongest": "<1", "kinetic_energy_and_motion": "B 74%, O 26%; bends B₂O₅ groups"}, {"frequency_cm-1": 725, "symmetry": "A1", "area_percent_of_strongest": 2, "kinetic_energy_and_motion": "O 90%; bends B₂O₅ groups"}, {"frequency_cm-1": 729, "symmetry": "B2", "area_percent_of_strongest": "<1", "kinetic_energy_and_motion": "O 82%, B 18%; bends B₂O₅ groups"}, {"frequency_cm-1": 941, "symmetry": "B2", "area_percent_of_strongest": "<1", "kinetic_energy_and_motion": "O 82%, B 17%; stretches B–O symmetrically"}, {"frequency_cm-1": 947, "symmetry": "A1", "area_percent_of_strongest": "<1", "kinetic_energy_and_motion": "O 77%, B 23%; stretches B–O symmetrically"}, {"frequency_cm-1": 1076, "symmetry": "A2", "area_percent_of_strongest": "<1", "kinetic_energy_and_motion": "O 95%; stretches B–O symmetrically"}, {"frequency_cm-1": 1091, "symmetry": "B1", "area_percent_of_strongest": "<1", "kinetic_energy_and_motion": "O 98%; stretches B–O"}, {"frequency_cm-1": 1209, "symmetry": "B1", "area_percent_of_strongest": 1, "kinetic_energy_and_motion": "B 61%, O 39%; stretches B–O"}, {"frequency_cm-1": 1210, "symmetry": "A2", "area_percent_of_strongest": "<1", "kinetic_energy_and_motion": "B 60%, O 40%; stretches B–O antisymmetrically"}, {"frequency_cm-1": 1312, "symmetry": "A2", "area_percent_of_strongest": "<1", "kinetic_energy_and_motion": "B 70%, O 30%; stretches B–O antisymmetrically"}, {"frequency_cm-1": 1315, "symmetry": "B1", "area_percent_of_strongest": "<1", "kinetic_energy_and_motion": "B 74%, O 26%; stretches B–O antisymmetrically"}, {"frequency_cm-1": 1329, "symmetry": "A1", "area_percent_of_strongest": "<1", "kinetic_energy_and_motion": "B 77%, O 22%; stretches B–O antisymmetrically"}, {"frequency_cm-1": 1362, "symmetry": "B2", "area_percent_of_strongest": "<1", "kinetic_energy_and_motion": "B 69%, O 31%; stretches B–O symmetrically"}, {"frequency_cm-1": 1378, "symmetry": "A1", "area_percent_of_strongest": "<1", "kinetic_energy_and_motion": "B 64%, O 36%; stretches B–O symmetrically"}, {"frequency_cm-1": 1532, "symmetry": "B2", "area_percent_of_strongest": "<1", "kinetic_energy_and_motion": "B 67%, O 33%; stretches B–O antisymmetrically"}], "optical_modes_by_where_symmetry_allows_them": {"Raman": "13A2", "Raman and infrared": "16A1 + 12B1 + 16B2"}, "mean_electronic_permittivity": 3.21}, "structure": {"cell": {"a": 7.606, "b": 3.91, "c": 9.834}, "sites": [["Cs", "2a", 0, -0.0164, 0], ["Ta", "2a", 0, 0.5592, 0.3852], ["B", "4b", 0.1626, 0.4938, 0.6741], ["O", "2a", 0, 0.0382, 0.3827], ["O", "2a", 0, 0.4806, 0.7402], ["O", "4b", 0.1756, 0.5334, 0.5378], ["O", "4b", 0.1914, 0.5368, 0.2517]], "relaxed_in": "r²SCAN", "starting_structure": "a measured one from the Crystallography Open Database"}, "ground_state": {"method": "r²SCAN", "program": "dft", "energy_above_hull_meV_per_atom": 0, "magnetic_order": "none"}, "notes_on_the_results": {"notes": ["Its lines under 50 cm⁻¹ aren't counted among the strongest, in the shares or in the efficiencies. They lie close to the laser's own line, and their areas go nearly as the inverse square of an unsure frequency. As calculated, and in percent of the strongest line above 50 cm⁻¹, those areas are under 1 at 14 and 5 at 27 cm⁻¹.", "In the vibration at 168 cm⁻¹, with the largest move of an atom taken as 0.1 Å, the first-order changes of length include −0.07 to +0.07 Å for Ta–O (1.87 to 2.04 Å long, and changing most at 1.87) and −0.05 to +0.06 Å for Cs–O (3.13 to 3.60 Å long, and changing most at 3.60).", "For the three strongest lines above 50 cm⁻¹, the sites with at least 15% of the kinetic energy are: O4 (48%), O3 (24%) and Ta (19%) in the A1 line at 168 cm⁻¹; O1 (89%) in the A1 line at 561 cm⁻¹; O2 (79%) and B (16%) in the A1 line at 110 cm⁻¹. An element's sites are numbered in the structure's order.", "The lowest frequency is too near zero to tell whether the crystal would distort, since for such a vibration a real one under 20 cm⁻¹ can't be told from an imaginary one."]}, "run_times": {"this_property": ["r²SCAN DFPT Γ-point phonons, permittivity and Born charges with their ground state (20 atoms, 36 k-points, further k-points of its own for the field's response): 64 s on 16 vCPUs (AMD EPYC).", "r²SCAN DFPT Raman tensors and χ⁽²⁾ with their ground state (20 atoms, 16 k-points, 96-point k-mesh for the density and further k-points of its own for the field's response): 77 s on 16 vCPUs (AMD EPYC).", "Together these used 38 vCPU-minutes."]}}